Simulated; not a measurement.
{"formula": "YInO3", "space_group": "P6_3cm", "property": "the electronic and static permittivities, Born charges and optical vibrations at Γ", "method": {"name": "the dielectric response, starting from the crystal as relaxed in LDA", "program": "our DFT code", "run_in": "LDA", "as_run": ["Our DFT code calculated the response to a field and the vibrations at Γ by perturbation theory in LDA, for the relaxed crystal."], "by_quantity": ["birefringence: LDA, of the electrons alone, at long wavelengths; in size", "refractive index: LDA, of the electrons alone, at long wavelengths"], "in_general": "Perturbation theory gives the electronic permittivity and, except in most magnets, the Born charges. Where it can't take the ground state's functional, another stands in. Harmonic vibrations give the ions' part. Against measurements, r²SCAN's electronic permittivity was typically 5% off (HSE06's 2%), at worst 31% high or 66% low, and the top frequency 3%. Across 120 crystals, r²SCAN's static permittivity was typically 4% off below 20, and 21% above. Our DFT code gives the electrons' response and force constants. A repeat uses VASP. Our own scripts take slopes where runs give only forces or Berry phases, impose symmetry and sum rules, find the modes, and apply Gonze and Lee's formulas."}, "notes": ["Our DFT code calculated the response to a field and the vibrations at Γ by perturbation theory in LDA, for the relaxed crystal."], "structure": {"cell": {"a": 6.21, "c": 12.113}, "sites": [["Y", "2a", 0, 0, 0], ["Y", "4b", "1/3", "2/3", 0.0365], ["In", "6c", 0.3335, 0, 0.2706], ["O", "2a", 0, 0, 0.3039], ["O", "4b", "1/3", "2/3", 0.2402], ["O", "6c", 0.3053, 0, 0.0987], ["O", "6c", 0.3628, 0, 0.4406]], "relaxed_in": "LDA", "starting_structure": "a measured one from the Crystallography Open Database"}, "values": {"electronic_permittivity": 4.45, "static_permittivity": 12.6, "refractive_index": 2.11, "birefringence": 0.035, "lowest_optical_vibration_at_Γ_in_cm⁻¹": 73, "highest_vibration_at_Γ_without_the_longitudinal_shift_in_cm⁻¹": 641, "highest_vibration_at_Γ_with_the_longitudinal_shift_in_cm⁻¹": 649}, "notes_on_the_results": {"notes": ["Electronic permittivity ε∞, with the ions held: 4.40 in the plane of a and b and 4.55 along c, with a mean of 4.45. Well below the gap and above the vibrations, the mean gives a refractive index of 2.110, and the birefringence is 0.035, with the higher index for a field along c.", "Born charges in e, as means over directions, with their range over an element's sites: Y +3.75 to +3.76, In +3.07, O −2.36 to −2.14.", "Static permittivity, with the ions free and the cell held: 12.8 in the plane of a and b and 12.2 along c, with a mean of 12.6. Of the 8.15 that the ions add to the mean, 4.63 comes from the vibration at 295 cm⁻¹ (kinetic energy 80% O and 17% Y) and 0.84 from that at 331 cm⁻¹ (66% O and 31% In). The lowest vibration that adds 0.1 or more is at 165 cm⁻¹ (95% Y), and adds 0.12. The polar vibrations' mean frequency, weighted by what each adds and taken over inverse squares, is 299 cm⁻¹.", "Optical vibrations at Γ, without the longitudinal shift, run from 73 to 641 cm⁻¹, and number 87. The lowest one's kinetic energy is 62% In, 25% Y and 13% O, and the highest one's 90% O. With the field that a long polar wave brings, the highest frequency in any direction is 649 cm⁻¹."]}, "run_times": {"this_calculation": ["Our DFT code, LDA DFPT Γ-point phonons, permittivity and Born charges with their ground state (30 atoms, 75 k-points, further k-points of its own for the field's response): 93 s on 16 vCPUs (AMD EPYC)."]}}